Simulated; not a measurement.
{"formula": "TlHCO2", "space_group": "Pnna", "property": "point defect", "of": {"defect": "interstitial Cu"}, "method": {"name": "DD-RSH-CAM supercell at one k-point, with the atoms held where r²SCAN left them after a search in PBEsol, and corrected for its size", "program": "VASP 6.6.1, with our DFT code for the band gap and the permittivities, and pydefect 0.10.1 for the correction"}, "notes": ["Charges from +3 to −3 were calculated, in a supercell of 80 atoms whose images lie 11.6 Å apart. There, at one mean-value k-point, away from Γ, VASP relaxed 16 defect structures with PBEsol, and then, with r²SCAN, the best at each charge that the defect held. A relaxation stops, often at its first step in the second functional, once it is predicted to gain under 4 meV more in the first or 8 meV in the second, and that gain is counted. One that runs out of steps may have up to 50 meV left. The size correction (after Kumagai and Oba) uses a static permittivity of 7 to 23 by axis.", "The study in r²SCAN has these doubts. A charge more negative than −1 would be unusual for this defect, and isn't counted. Its last electrons may be trapped on the host's atoms beside it. Whether a charge more negative than −1 is stable isn't known, since that turns on an energy that this method can't give. The hybrid ran only on its structures, so a level beside a charge of −3 isn't settled here either.", "Each charge's spin was chosen at a k-point that splits degenerate levels, and in PBEsol unless another came close there, so a higher one may be the true one. Only its likeliest places were calculated, so a lower one may have been missed. Only the nearest neighbours are listed, so longer bonds may be left out.", "The remaining notes are on the crystal's structure and ground state.", "The gap in r²SCAN is typically 20 to 30% too narrow, by our tests.", "With spin–orbit coupling a gap in r²SCAN is usually too narrow, so it needn't be nearer the real one than the gap without."], "caution": "Some of these results are doubtful; see the notes after them.", "values": {"host_band_gap_eV": 5.82, "stable_charges": [2, 1, 0, -1], "further_charges_may_be_stable": true, "transition_levels": [{"charges": "+2/+1", "above_valence_band_eV": 2.27, "below_conduction_band_eV": 3.55}, {"charges": "+1/0", "above_valence_band_eV": 4.43, "below_conduction_band_eV": 1.39}, {"charges": "0/-1", "above_valence_band_eV": 4.48, "below_conduction_band_eV": 1.34}]}, "structure": {"cell": {"a": 6.759, "b": 7.926, "c": 5.814}, "sites": [["Tl", "4c", 0.25, 0, 0.2364], ["H", "4d", 0.6659, 0.25, 0.25], ["C", "4d", 0.8296, 0.25, 0.25], ["O", "8e", 0.0842, 0.6702, 0.592]], "relaxed_in": "r²SCAN", "starting_structure": "a calculated one from the Materials Project"}, "ground_state": {"method": "r²SCAN", "program": "our DFT code", "energy_above_hull_meV_per_atom": 106, "magnetic_order": "none"}, "notes_on_the_results": {"notes": ["VASP then ran DD-RSH-CAM on seven of the defect's structures and on the perfect cell, with the atoms held. Those are the states that were stable in r²SCAN or might become so, with any other spin that lay lowest in PBEsol but that neither of the two could hold, and the hybrid hasn't tested any other charge. The valence-band top is the perfect cell's highest level, moved by r²SCAN's step from its k-point to the true top, and the gap of 5.8 eV is DD-RSH-CAM's by our DFT code. These values leave out spin–orbit coupling, which narrows the ground state's gap by 0.26 eV. DD-RSH-CAM's share of exact exchange falls from 100% at short range to 30% at long range, which is the inverse of the crystal's electronic permittivity, and is half way between at 0.4 Å.", "As the Fermi level rises through the gap, the defect's charge seems to go from +2 to +1, then 0, then −1, then −3. (+2/+1) lies 2.27 eV above the valence-band top and 3.55 eV below the conduction-band bottom. (+1/0) lies 4.43 eV above the valence-band top and 1.39 eV below the conduction-band bottom. (0/−1) lies 4.48 eV above the valence-band top and 1.34 eV below the conduction-band bottom. (−1/−3) isn't settled, and came out 5.68 eV above the valence-band top and 0.14 eV below the conduction-band bottom. It takes more than one electron at once (negative U), and there the charge −2 lies 0.40 eV higher.", "Counting from the valence-band top, the study from r²SCAN's energies, in HSE06's gap of 4.4 eV, has (+2/+1) at 0.49 eV; (+1/−1) at 3.16 eV; (−1/−3) at 4.02 eV. That puts (+2/+1) 3.92 eV, (+1/−1) 1.25 eV and (−1/−3) 0.40 eV below HSE06's conduction-band bottom. Not all of that study's levels are settled.", "At a charge of +1, it has 2 O at 1.85 Å, and one H atom has moved 0.9 Å away from it. At a charge of 0, with one unpaired electron and 58% of the atoms' spin on one Tl and one Cu, it has 2 O at 1.96 Å, and one Tl atom has moved 0.8 Å away from it. At a charge of +2, with one unpaired electron and 80% of the atoms' spin on one Cu, it has 2 O at 1.88 Å and 1 H at 2.27 Å, and one O atom has moved 1.3 Å towards it. At a charge of −1, it has 2 C at 2.44 to 2.77 Å, 2 H at 2.51 to 2.75 Å, 4 Tl at 2.67 to 3.01 Å and 2 O at 2.94 Å, and 2 O atoms have moved 1.0 to 1.1 Å away from it. At a charge of −3, it has 2 C at 2.00 Å, 2 H at 2.53 Å and 3 Tl at 2.77 to 2.92 Å, and 2 O atoms have moved 0.8 Å away from it.", "At a charge of +2, DD-RSH-CAM leaves a force of 1.3 eV/Å, net of any in the perfect cell, on an atom, so that state might gain up to some tenths of an eV by relaxing.", "At a charge of +3 and −3 at least one starting structure didn't settle, or rearranged the whole cell, and is left out. Where Cu has a partly filled d or f shell, its levels are less sure, since its structures and spins come from semilocal functionals, and a hybrid too can misplace such a shell. That near the conduction-band bottom, and at so high a charge, (−1/−3) may not lie in the gap at all, given the error of the correction for the cell's size.", "The charge 0 is stable by only 0.03 eV, which is within this method's error, so it may not be stable at all. In the study in r²SCAN, the last hole at a charge of +2 is bound hardly more deeply, if at all, than one that traps itself in the perfect crystal, which gains 0.57 eV with its self-interaction avoided. So it may belong or pass to the host, and that charge may not be stable. In our tests on nine oxides of Zn, Cd or main-group metals, DD-RSH-CAM's gap was always wider than the measured one, by 0.7 eV on average. So this gap may be too wide, and levels may lie nearer one edge or both than is given.", "The remaining notes are on the crystal's structure and ground state.", "The crystal's relaxation began in space group Pna2_1 with 20 atoms in the primitive cell, and ended within 0.03 Å of the higher symmetry of space group Pnna."], "on_the_method": {"known_error": "This sort of defect wasn't checked systematically, but donors' levels deeper than 0.1 eV were 0.4 eV from measured ones on average, and anion vacancies' 0.2 eV."}}, "run_times": {"this_property": ["Our DFT code, r²SCAN DFPT permittivity and Born charges with their ground state (20 atoms, 36 k-points, further k-points of its own for the field's response): 21 s on 16 vCPUs (AMD EPYC).", "Our DFT code, RPA@r²SCAN dielectric matrix at one q-point with its ground state (20 atoms, 2 k-points, 1,299 empty bands, 150 eV screening cutoff): 38 s on 16 vCPUs (Intel Xeon).", "Our DFT code, DD-RSH-CAM single point (20 atoms, 24 k-points): 68 s on 16 vCPUs (Intel Xeon).", "Our DFT code, r²SCAN single point, 2 runs (20 atoms): 9 s (36 k-points) and 17 s (120 k-points) on 4 vCPUs (AMD EPYC).", "Our DFT code, HSE06 single point (20 atoms, 24 k-points): 33 s on 16 vCPUs (AMD EPYC).", "Our DFT code, r²SCAN single point with band energies (20 atoms, 64 k-points, bands at 4 k-points): 13 s on 4 vCPUs (AMD EPYC).", "Our DFT code, r²SCAN DFPT Γ-point phonons, permittivity and Born charges with their ground state (20 atoms, 36 k-points, further k-points of its own for the field's response): 43 s on 16 vCPUs (AMD EPYC).", "pydefect, finite-size charge corrections, 27 runs: 2 to 4 s each on 4 vCPUs, summing to 71 s.", "Its runs, timed or not, include those on the perfect crystal, and the semilocal search for the defect's structures."]}}